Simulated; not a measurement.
{"formula": "BaFe2(P2O7)F2", "space_group": "Pmmn", "property": "magnetic ordering temperature, exchange couplings and magnons", "method": {"name": "r²SCAN+U (U = 2.5 eV on Fe) fit to collinear orders' energies, with a classical Monte Carlo", "program": "The DFT code and UppASD 6.0.2", "known_error": "On oxides and fluorides with a U it was mostly too low, and came within a quarter of the measured ordering temperature for 7 of 9 in our first test but only 1 of 11 in a second, where it gave 0.1 to 2 times the measured one, and it was far too high for a ferromagnetic iodide."}, "notes": ["The couplings are from the energies of collinear orders, with the relaxed crystal held. 18 runs were made, in cells of up to 56 atoms. The k-meshes have 15 to 30 points.", "The magnons are from linear spin-wave theory without anisotropy.", "The Curie–Weiss temperature is much rougher than an ordering temperature, and can have the wrong sign where couplings compete.", "A coupling's neighbours are the number of such pairs that an atom of its first site has, on average.", "With the same couplings, quantum spins S would have mean-field and Curie–Weiss temperatures (S + 1)/S times as large as these classical ones.", "With a U the couplings and magnons may still be too strong. Classical spins order too low, which can hide that in the temperature.", "The remaining notes are on the crystal's structure and ground state.", "In our tests on oxides, the gap in r²SCAN with a U missed measured ones by 0.5 eV on average, and was about as often too wide as too narrow.", "r²SCAN+U can choose the wrong magnetic order, or give one to a crystal that really has none."], "caution": "Some of these results are doubtful; see the notes after them.", "structure": {"origin_choice": 2, "cell": {"a": 6.889, "b": 11.847, "c": 4.596}, "sites": [["Ba", "2a", 0.25, 0.25, 0.3911], ["Fe", "4c", 0, 0, 0], ["P", "4e", 0.25, 0.6257, 0.5134], ["O", "2b", 0.25, 0.75, 0.3705], ["O", "4e", 0.25, 0.5476, 0.252], ["O", "8g", 0.0657, 0.6166, 0.6924], ["F", "4e", 0.25, 0.1135, 0.8688]], "relaxed_in": "r²SCAN+U (U = 2.5 eV on Fe)", "starting_structure": "a measured one from the Crystallography Open Database"}, "values": {"neel_temperature_K": 5.9, "mean_field_temperature_K": 11, "curie_weiss_temperature_K": 1.9, "model_keeps_the_order": true, "magnon_bandwidth_meV": 2.2, "fastest_magnon_speed_km_per_s": 0.47, "slowest_magnon_speed_km_per_s": 0.07, "mean_spins_with_what_they_induce_μB": {"Fe": 4.0}, "chief_couplings": [{"pair": "Fe–Fe", "distance_Å": 3.44, "neighbours": 2, "spins": "parallel", "J_meV": 0.83}, {"pair": "Fe–Fe", "distance_Å": 4.6, "neighbours": 2, "spins": "opposed", "J_meV": 0.03}, {"pair": "Fe–Fe", "distance_Å": 5.74, "neighbours": 4, "spins": "opposed", "J_meV": -0.28}, {"pair": "Fe–Fe", "distance_Å": 6.85, "neighbours": 2, "spins": "opposed", "J_meV": -0.04}, {"pair": "Fe–Fe", "distance_Å": 7.5, "neighbours": 4, "spins": "parallel", "J_meV": -0.01}]}, "ground_state": {"method": "r²SCAN+U", "program": "dft", "energy_above_hull_meV_per_atom": 0, "magnetic_order": "antiferromagnetic"}, "notes_on_the_results": {"notes": ["They are fitted to E = −Σ J e·e over pairs of unit vectors, so a positive J favours parallel spins. There are 8 couplings, out to 7.5 Å, which take in those of longer bonds. Of the couplings, 3 are too small to tell from none, and taken as none. The fit misses the energies by 0.01 meV per spin, where those energies span 2.8 meV per spin.", "All of one atom's couplings add up to: Fe +2.73 meV. In such a sum each counts as positive where it favours this order. In the model, parallel spins lie 1.1 meV per spin above this order, with the structure held.", "In the model this order is stable against every small turn, so no spiral, canting or other order lies lower.", "In one direction its order has next to no stiffness, since its layers or chains are hardly coupled or since couplings cancel, and a lone layer or chain of such spins never quite orders. So the Monte Carlo's figure is only an estimate: the temperature at which the order spreads across the finite sample that was simulated, or across one of its layers. Whether and where the real crystal orders would depend on its anisotropy and on quantum fluctuations, which are left out."]}, "run_times": {"this_property": ["r²SCAN+U single point, 17 runs (spin-polarised): from 27 s (28 atoms, 30 k-points) to 81 s (56 atoms, 18 k-points) on 16 vCPUs (AMD EPYC), summing to 16 min.", "r²SCAN+U single point (28 atoms, 30 k-points, spin-polarised): 81 s on 4 vCPUs (AMD EPYC).", "UppASD, classical Heisenberg Monte Carlo temperature scan with the model's ground state and spin waves (8 spins and 56 couplings per cell, supercells of some thousands of spins): 45 s on 16 vCPUs (AMD EPYC).", "Together these used 4.4 vCPU-hours."]}}